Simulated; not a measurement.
{"formula": "Ca2Zn6Ge3", "space_group": "P-62m", "property": "plasma frequency and Fermi velocity", "method": {"name": "r²SCAN", "program": "The DFT code and BoltzTraP2 26.3.1", "known_error": "In our tests on 28 metals, its plasma frequencies missed the measured ones by 13% in the median and were mostly too high, most of all in the magnets Fe and FeSn, at 1.7 and 2.6 times the measured."}, "notes": ["BoltzTraP2 interpolated the bands from 228 irreducible k-points. The sums over the Fermi surface are at 300 K, without spin–orbit coupling. The plasma frequency is Drude's, unscreened. All electrons are taken to have one mean free path λ, which isn't calculated. Correlations that make electrons heavier are left out."], "structure": {"cell": {"a": 7.558, "c": 4.143}, "sites": [["Ca", "2c", "1/3", "2/3", 0], ["Zn", "3f", 0.1894, 0, 0], ["Zn", "3g", 0.7041, 0, 0.5], ["Ge", "3g", 0.3701, 0, 0.5]], "relaxed_in": "r²SCAN", "starting_structure": "a calculated one, made by putting other elements into a structure from the Materials Project or the Crystallography Open Database and relaxing it with the learned potential PET-OMat"}, "values": {"plasma_frequency_eV": 3.1, "rms_fermi_velocity_1e5_m_per_s": 6.08, "resistivity_times_mean_free_path_1e-16_ohm_m2": 32.9, "lowest_plasma_frequency_eV": 2.2, "highest_plasma_frequency_eV": 4.38, "resistivity_times_mean_free_path_along_best_axis_1e-16_ohm_m2": 17.3, "resistivity_times_mean_free_path_along_worst_axis_1e-16_ohm_m2": 59.6}, "ground_state": {"method": "r²SCAN", "program": "dft", "energy_above_hull_meV_per_atom": 0, "magnetic_order": "none"}, "notes_on_the_results": {"notes": ["The plasma frequency is 2.20 eV in the ab plane and 4.38 along c, with a root mean square of 3.10. On their own k-mesh, these sums have 0.19 states per eV and atom at the Fermi level.", "The resistivity times λ is 59.6 × 10⁻¹⁶ Ω m² in the ab plane and 17.3 along c, with a harmonic mean of 32.9."]}, "run_times": {"this_property": ["r²SCAN single point with band energies (11 atoms, 270 k-points, bands at 42 k-points): 30 s on 4 vCPUs (AMD EPYC).", "r²SCAN single point with band energies, 4 runs (11 atoms, 270 k-points): from 17 s (bands at 108 k-points) to 41 s (bands at 320 k-points) on 16 vCPUs (AMD EPYC), summing to 1.9 min.", "BoltzTraP2, band interpolation and Boltzmann transport, 3 runs (11 atoms): from 5 s (4 bands, 42 irreducible k-points) to 6 s (5 bands, 228 irreducible k-points) on 4 vCPUs, summing to 17 s.", "Together these used 34 vCPU-minutes."]}}